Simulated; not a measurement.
{"formula": "Ca4Al6WO16", "space_group": "I-43m", "property": "electric field gradients and quadrupole couplings", "method": {"name": "r²SCAN", "program": "dft", "known_error": "In our tests on 74 crystals, 83 quadrupole couplings of various elements lay typically 10% from the measured ones, and within 25% four times in five, though small ones can be far off."}, "notes": ["The gradients are for atoms at rest. Vzz is the tensor's principal value of largest size. A coupling is the size of eQVzz/h, for the isotope's tabulated quadrupole moment Q (Stone, IAEA, INDC(NDS)-0833, 2021). A site's number counts its element's sites in the structure's order.", "Spin–orbit coupling is left out, which can move the gradients at and beside W. In our tests it moved some heavy elements' by next to nothing, and Bi's in Bi₂Se₃ by over half.", "The remaining notes are on the crystal's structure and ground state.", "A real form can lie above another if it is made at high pressure or temperature. DFT can also misrank two forms, as r²SCAN puts rutile above anatase, and hcp Co above bcc.", "In a wide-gap oxide of Ti, V, Nb, Ta, Mo or W, the gap in r²SCAN is typically 0 to 15% below the measured edge of absorption, by our tests."], "values": {"sites": {"Ca": {"Vzz_1e21_V_per_m2": 3.54, "asymmetry": 0.0, "isotope": "43Ca", "quadrupole_coupling_size_MHz": 3.49, "highest_NQR_line_MHz": 0.748}, "Al": {"Vzz_1e21_V_per_m2": 1.2, "asymmetry": 0.0, "Vzz_axis": "along ⟨100⟩", "isotope": "27Al", "quadrupole_coupling_size_MHz": 4.26, "highest_NQR_line_MHz": 1.28}, "W": {"Vzz_1e21_V_per_m2": 0.0}, "O1": {"Vzz_1e21_V_per_m2": 1.21, "asymmetry": 0.0, "isotope": "17O", "quadrupole_coupling_size_MHz": 0.747, "highest_NQR_line_MHz": 0.224}, "O2": {"Vzz_1e21_V_per_m2": 2.39, "asymmetry": 0.47, "isotope": "17O", "quadrupole_coupling_size_MHz": 1.48, "highest_NQR_line_MHz": 0.427}}}, "structure": {"cell": {"a": 9.362}, "sites": [["Ca", "8c", 0.2501, 0.2501, 0.2501], ["Al", "12d", 0.25, 0.5, 0], ["W", "2a", 0, 0, 0], ["O", "8c", 0.3906, 0.3906, 0.3906], ["O", "24g", 0.1542, 0.1542, 0.458]], "relaxed_in": "r²SCAN", "starting_structure": "a calculated one from the Open Quantum Materials Database"}, "ground_state": {"method": "r²SCAN", "program": "dft", "energy_above_hull_meV_per_atom": 53, "magnetic_order": "none"}, "notes_on_the_results": {"notes": ["Among the atoms of Al, Vzz lies along 3 different directions.", "By Löwdin's projections, Al's p orbital along the axis of Vzz holds 0.38 electrons, and the two across it 0.42 each on average. These counts move charge from anions to cations, so they compare only between sites with like neighbours, and to about 0.03 electron. In our tests an imbalance of under 0.2 electron followed the gradient poorly.", "The remaining notes are on the crystal's structure and ground state.", "Another structure of this formula, one from the Materials Project in space group I-4, lies 17 meV per atom below the crystal."]}, "run_times": {"this_property": ["r²SCAN single point with electric field gradients (27 atoms, 5×5×5 k-mesh): 16 s on 4 vCPUs (AMD EPYC).", "r²SCAN single point (27 atoms, 5×5×5 k-mesh): 22 s on 4 vCPUs (AMD EPYC).", "Together these used 2.5 vCPU-minutes."]}}